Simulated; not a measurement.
{"material": "amorphous SiO₂/largely crystalline HfO₂ with an oxide layer of 75% Nb and 25% Y", "family": "dipole layers between amorphous silica and largely crystalline hafnia", "design": {"dopant": "Y", "codopant": "Nb", "share": 75}, "added_cations_1e14_per_cm2": {"Nb": 5.44, "Y": 1.81}, "method": "Learned potentials made this structure. NEP89 quenched the two films, and PET-MAD relaxed them, and then, with every mass set to 25 u, melted the middle of the stack at 5000 K, held it at 3200 K for 4.5 ps, cooled it to 1400 K in 9 ps and then to 100 K, and relaxed it. r²SCAN at 500 eV (PAW, Γ point, dipole correction) then relaxed it for up to 12 steps, towards 0.12 eV/Å. Atoms tagged 0 stayed where the potentials put them, and those tagged 2 moved as one body. The undoped stacks' and crystalline oxides' values were calculated beforehand in the DFT code, with the same PAW files. A threshold shift is the vacuum step of a blank, which is the same stack with a layer of HfO₂, less this stack's.", "check_against_measurements": "This method missed its check: for six elements, differences between mean shifts were 0.32 V off, where 0.25 was allowed and predicting no change gives 0.44. That supports a large change's direction, and not its size. The other quantities are unchecked. No measured shift was compared for Nb. Measured with Y alone, in other stacks: −0.14 V for 0.1 nm of its oxide, and −0.22 V for 0.7 nm (Zheng et al., IEEE Transactions on Electron Devices, 2022).", "limits": "There is no silicon channel, gate metal or fixed charge, and the layer was put at the interface by hand. The potentials have no explicit long-range electrostatics. PET-MAD's energies favour large dipoles more than r²SCAN's do, so it probably exaggerates differences between layers. The slab's free faces can set its gap. The melt's height is fixed by an assumed volume for each oxide, which the added thickness mostly repeats.", "note": "This is one small glass. Its step scatters from glass to glass by 0.6 to 1.2 V, depending on the layer, so only the mean of many is a prediction. A state's shares are as the DFT code divides it among the atoms, and another division would give other shares.", "zero_of_the_shifts": "The blank only adds HfO₂ to HfO₂, which should shift nothing, yet its vacuum step lies 0.26 ± 0.05 V from that of the stack with no layer, for an unknown cause. So the zero of these shifts is unsure by about that much, and those from the blank were mostly more negative than the measured ones. This layer's mean shift is negative from the blank and positive from the stack with no layer, so the calculation doesn't show which way it moves a threshold.", "threshold_shift_of_all_cells_V": {"mean": -0.268, "standard_error": 0.062, "cells": 126, "mean_from_the_stack_with_no_layer": 0.007}, "r2SCAN": {"vacuum_step_hafnia_less_silica_eV": -1.02, "slab_gap_eV": 3.325, "highest_filled_state_shares": {"Si": 0.0, "O": 0.95, "Hf": 0.05, "Y": 0.0, "Nb": 0.0}, "lowest_empty_state_shares": {"Si": 0.01, "O": 0.33, "Hf": 0.02, "Y": 0.01, "Nb": 0.64}, "threshold_shift_V": -0.459, "largest_force_left_eV_per_angstrom": 0.112, "dopants": {"Nb": {"effective_coordination_number": 4.95, "oxygen_bond_angstrom": 1.932, "share_of_its_oxygens_on_Si": 0.25, "share_of_its_oxygens_on_Hf": 0.64}, "Y": {"effective_coordination_number": 5.01, "oxygen_bond_angstrom": 2.218, "share_of_its_oxygens_on_Si": 0.45, "share_of_its_oxygens_on_Hf": 0.73}}, "Si_O_Si_bridges": 39, "oxygens_on_one_Si": 18, "O_O_bonds": 0}, "structure_from_the_learned_potentials": {"cell_angstrom": [10.5, 10.5, 29.0], "elements": "Si O Si O O O O O O Si O O Si O O O Si O O O Si O O O Si O O O O O Si O Si Si Si Si Si Si O O O O O Si Si O O O Si O O Si O Si Si O O Si O Si O O O O Si O O O O O Si O O Hf O O O O O O O O Hf Hf O Hf O O Hf O O O O O O O O O Hf Hf Hf Hf Hf Hf Hf O Hf O O O O O Hf Hf Hf Hf O O O Hf O O O Hf O O O Hf O O O O O Hf Hf O O O O Hf O Hf O O O O O O O O O Y O O O Nb O Nb O O Nb Nb Nb O Y O Nb O O O", "tags": "00101001100001000111111100000101000011100011011011010110011001000110111021122122111211212121211222121211122111121121221122221122221212211212122111111111111111111111111111", "positions_angstrom": [[4.132, 8.754, 5.778], [2.688, 8.373, 5.076], [7.45, 0.608, 12.692], [7.721, 10.191, 6.139], [8.107, 10.016, 11.624], [3.812, 10.216, 6.386], [1.936, 1.716, 5.896], [4.066, 2.925, 10.144], [5.939, 8.858, 10.945], [5.612, 3.394, 6.49], [0.353, 2.418, 7.986], [10.269, 0.332, 6.492], [8.254, 7.881, 8.313], [9.706, 2.658, 10.181], [8.756, 3.938, 7.748], [3.432, 5.638, 8.196], [9.342, 2.672, 8.579], [1.718, 1.384, 10.402], [3.408, 6.325, 15.031], [6.813, 3.368, 10.457], [7.991, 3.069, 16.432], [5.36, 5.379, 10.031], [5.374, 3.755, 12.528], [1.284, 6.482, 9.739], [0.407, 1.832, 6.448], [3.043, 1.366, 8.165], [9.001, 9.326, 8.296], [4.945, 4.82, 6.066], [0.233, 7.231, 5.397], [9.363, 6.304, 14.374], [9.237, 6.753, 5.836], [3.682, 7.499, 9.86], [8.638, 3.799, 6.121], [2.546, 6.866, 8.821], [3.883, 5.871, 6.641], [1.753, 7.31, 5.923], [4.336, 6.353, 10.836], [1.156, 1.434, 19.291], [4.207, 0.316, 10.301], [9.83, 2.774, 5.62], [2.514, 5.866, 5.746], [5.71, 3.415, 8.094], [7.67, 2.215, 12.567], [0.547, 2.321, 11.113], [7.04, 8.724, 5.92], [7.768, 4.882, 12.674], [0.02, 1.801, 12.594], [8.46, 1.379, 8.101], [5.454, 3.781, 9.656], [8.01, 0.223, 14.161], [4.424, 7.41, 6.666], [7.519, 8.511, 11.242], [5.634, 8.903, 5.116], [7.939, 6.281, 13.572], [6.914, 3.592, 12.101], [9.16, 6.843, 7.459], [8.917, 5.226, 5.408], [3.222, 1.501, 9.762], [8.028, 7.682, 9.911], [3.354, 1.25, 6.597], [6.888, 8.104, 7.441], [6.88, 4.156, 16.086], [7.098, 3.296, 5.824], [4.581, 2.198, 6.085], [8.854, 0.055, 7.251], [1.362, 3.667, 11.376], [9.927, 0.535, 15.925], [1.863, 7.658, 7.543], [7.881, 7.506, 12.457], [3.171, 5.373, 11.384], [4.927, 10.005, 11.497], [8.114, 7.74, 5.173], [9.115, 1.472, 23.87], [6.768, 1.44, 18.68], [3.632, 8.943, 14.932], [6.306, 1.469, 23.92], [9.116, 4.974, 23.868], [5.284, 8.745, 20.053], [1.376, 3.22, 22.108], [3.871, 8.47, 23.871], [2.733, 6.712, 18.497], [2.754, 4.602, 20.109], [1.47, 8.434, 18.504], [10.41, 10.219, 23.497], [3.829, 3.624, 14.551], [4.46, 3.527, 19.928], [3.866, 1.477, 23.866], [4.154, 0.842, 15.594], [7.743, 1.471, 22.397], [5.21, 1.388, 20.225], [3.907, 6.72, 21.911], [10.497, 8.434, 19.903], [9.122, 8.472, 23.87], [1.434, 0.228, 14.343], [3.217, 1.657, 12.761], [3.863, 4.974, 23.872], [6.305, 4.97, 23.921], [3.901, 3.227, 21.911], [6.884, 7.305, 16.48], [5.16, 6.721, 23.497], [10.101, 6.899, 16.312], [2.494, 4.972, 22.395], [3.365, 3.656, 12.534], [9.154, 6.683, 19.728], [4.307, 6.99, 19.708], [6.626, 3.221, 22.107], [10.413, 6.721, 23.492], [0.228, 6.631, 18.304], [8.076, 8.437, 20.249], [5.403, 0.076, 18.155], [8.1, 4.942, 20.274], [9.152, 3.22, 21.913], [1.549, 4.96, 18.483], [9.402, 3.328, 19.842], [7.743, 4.971, 22.396], [4.548, 9.433, 16.707], [9.155, 10.219, 21.913], [1.056, 4.971, 23.918], [6.418, 9.282, 15.986], [9.356, 10.097, 19.834], [1.056, 1.47, 23.924], [6.312, 8.472, 23.922], [6.629, 10.22, 22.105], [5.155, 3.221, 23.495], [1.859, 7.486, 12.906], [8.444, 2.995, 18.028], [6.631, 6.722, 22.11], [5.163, 10.219, 23.495], [1.379, 10.221, 22.108], [3.906, 10.218, 21.914], [0.697, 0.007, 18.618], [9.156, 6.722, 21.91], [10.413, 1.497, 20.355], [2.498, 8.472, 22.397], [2.492, 1.471, 22.398], [2.61, 1.352, 20.058], [5.287, 5.284, 19.9], [1.382, 6.723, 22.103], [0.068, 4.926, 19.923], [10.406, 3.22, 23.497], [8.341, 6.608, 17.679], [7.747, 8.471, 22.398], [1.062, 8.469, 23.92], [8.699, 8.449, 15.986], [1.847, 4.778, 13.542], [3.765, 9.473, 12.531], [9.164, 2.954, 15.311], [0.905, 2.87, 18.544], [0.936, 8.281, 16.548], [7.093, 1.614, 16.444], [4.806, 6.967, 12.295], [5.032, 2.951, 16.184], [3.167, 9.67, 18.157], [3.172, 4.14, 17.099], [5.183, 7.578, 17.53], [3.494, 7.545, 13.586], [2.779, 8.579, 20.305], [4.218, 10.225, 19.825], [5.831, 0.424, 12.511], [8.244, 10.42, 18.083], [3.189, 0.31, 14.025], [8.244, 10.272, 16.065], [0.038, 1.796, 14.554], [1.368, 2.773, 15.18], [0.981, 5.796, 11.691], [5.498, 2.968, 18.3], [2.4, 4.689, 15.368], [6.754, 6.585, 14.658], [0.842, 5.204, 16.377], [7.956, 1.483, 20.274]]}, "structure_after_r2SCAN": {"cell_angstrom": [10.5, 10.5, 29.0], "elements": "Si O Si O O O O O O Si O O Si O O O Si O O O Si O O O Si O O O O O Si O Si Si Si Si Si Si O O O O O Si Si O O O Si O O Si O Si Si O O Si O Si O O O O Si O O O O O Si O O Hf O O O O O O O O Hf Hf O Hf O O Hf O O O O O O O O O Hf Hf Hf Hf Hf Hf Hf O Hf O O O O O Hf Hf Hf Hf O O O Hf O O O Hf O O O Hf O O O O O Hf Hf O O O O Hf O Hf O O O O O O O O O Y O O O Nb O Nb O O Nb Nb Nb O Y O Nb O O O", "tags": "00101001100001000111111100000101000011100011011011010110011001000110111021122122111211212121211222121211122111121121221122221122221212211212122111111111111111111111111111", "positions_angstrom": [[4.132, 8.754, 5.778], [2.688, 8.373, 5.076], [7.471, 0.527, 12.545], [7.721, 10.191, 6.139], [8.135, 9.976, 11.455], [3.812, 10.216, 6.386], [1.936, 1.716, 5.896], [4.055, 2.896, 10.144], [5.971, 8.823, 10.776], [5.612, 3.394, 6.49], [0.353, 2.418, 7.986], [10.269, 0.332, 6.492], [8.254, 7.881, 8.313], [9.706, 2.658, 10.17], [8.756, 3.938, 7.748], [3.432, 5.638, 8.196], [9.342, 2.672, 8.579], [1.714, 1.291, 10.347], [3.443, 6.127, 14.844], [6.834, 3.283, 10.365], [7.986, 2.865, 16.186], [5.353, 5.325, 10.005], [5.414, 3.689, 12.433], [1.309, 6.443, 9.749], [0.407, 1.832, 6.448], [3.043, 1.366, 8.165], [9.001, 9.326, 8.296], [4.945, 4.82, 6.066], [0.233, 7.231, 5.397], [9.509, 6.18, 14.033], [9.237, 6.753, 5.836], [3.704, 7.482, 9.839], [8.638, 3.799, 6.121], [2.546, 6.866, 8.821], [3.883, 5.871, 6.641], [1.753, 7.31, 5.923], [4.378, 6.341, 10.806], [1.132, 1.266, 19.013], [4.252, 0.281, 10.197], [9.83, 2.774, 5.62], [2.514, 5.866, 5.746], [5.71, 3.415, 8.094], [7.684, 2.131, 12.473], [0.586, 2.292, 11.026], [7.04, 8.724, 5.92], [7.842, 4.809, 12.448], [0.068, 1.787, 12.497], [8.46, 1.379, 8.101], [5.454, 3.737, 9.642], [8.063, 0.075, 13.971], [4.424, 7.41, 6.666], [7.53, 8.469, 11.152], [5.634, 8.903, 5.116], [8.019, 6.177, 13.369], [6.948, 3.511, 11.997], [9.16, 6.843, 7.459], [8.917, 5.226, 5.408], [3.225, 1.455, 9.749], [8.062, 7.591, 9.878], [3.354, 1.25, 6.597], [6.888, 8.104, 7.441], [6.864, 3.918, 15.796], [7.098, 3.296, 5.824], [4.581, 2.198, 6.085], [8.854, 0.055, 7.251], [1.459, 3.625, 11.181], [9.94, 0.346, 15.762], [1.863, 7.658, 7.543], [7.864, 7.488, 12.383], [3.209, 5.435, 11.491], [4.948, 9.928, 11.373], [8.114, 7.74, 5.173], [9.09, 1.287, 23.578], [6.76, 1.255, 18.437], [3.589, 8.772, 14.736], [6.281, 1.285, 23.628], [9.091, 4.789, 23.576], [5.27, 8.541, 19.807], [1.351, 3.036, 21.817], [3.846, 8.286, 23.579], [2.722, 6.539, 18.212], [2.706, 4.46, 19.871], [1.471, 8.267, 18.246], [10.385, 10.034, 23.205], [3.821, 3.458, 14.381], [4.371, 3.313, 19.609], [3.841, 1.292, 23.574], [4.16, 0.652, 15.373], [7.718, 1.287, 22.105], [5.2, 1.198, 19.967], [3.882, 6.535, 21.619], [10.499, 8.26, 19.645], [9.097, 8.288, 23.579], [1.407, 0.031, 14.1], [3.235, 1.552, 12.597], [3.838, 4.79, 23.58], [6.28, 4.785, 23.63], [3.876, 3.043, 21.619], [6.904, 7.125, 16.29], [5.135, 6.536, 23.205], [10.139, 6.746, 16.038], [2.47, 4.787, 22.103], [3.388, 3.565, 12.39], [9.137, 6.498, 19.448], [4.297, 6.779, 19.425], [6.601, 3.036, 21.816], [10.388, 6.536, 23.201], [0.226, 6.494, 18.036], [8.067, 8.256, 19.951], [5.424, -0.136, 17.915], [8.08, 4.754, 19.982], [9.127, 3.035, 21.622], [1.514, 4.81, 18.251], [9.392, 3.147, 19.572], [7.718, 4.787, 22.105], [4.566, 9.242, 16.472], [9.13, 10.035, 21.621], [1.031, 4.787, 23.626], [6.431, 9.084, 15.737], [9.363, 9.913, 19.568], [1.031, 1.285, 23.632], [6.287, 8.288, 23.631], [6.604, 10.035, 21.813], [5.13, 3.037, 23.203], [1.818, 7.401, 12.816], [8.408, 2.8, 17.779], [6.606, 6.538, 21.818], [5.138, 10.035, 23.203], [1.354, 10.037, 21.817], [3.881, 10.033, 21.622], [0.69, -0.164, 18.339], [9.131, 6.538, 21.619], [10.417, 1.308, 20.102], [2.473, 8.288, 22.105], [2.467, 1.287, 22.106], [2.604, 1.201, 19.75], [5.236, 5.052, 19.602], [1.357, 6.538, 21.811], [0.036, 4.771, 19.664], [10.381, 3.035, 23.205], [8.341, 6.38, 17.44], [7.722, 8.287, 22.106], [1.038, 8.285, 23.628], [8.714, 8.246, 15.784], [1.773, 4.567, 13.445], [3.761, 9.363, 12.351], [9.211, 2.79, 15.13], [0.852, 2.708, 18.291], [0.987, 8.087, 16.259], [7.109, 1.401, 16.187], [4.939, 6.981, 12.208], [5.051, 2.717, 15.948], [3.163, 9.515, 17.888], [3.163, 3.938, 16.976], [5.174, 7.395, 17.31], [3.482, 7.377, 13.429], [2.766, 8.397, 20.011], [4.22, 10.023, 19.558], [5.846, 0.323, 12.415], [8.226, 10.226, 17.842], [3.168, 0.16, 13.817], [8.254, 10.083, 15.85], [0.105, 1.632, 14.442], [1.456, 2.53, 15.135], [0.911, 5.722, 11.679], [5.5, 2.772, 18.036], [2.428, 4.507, 15.229], [6.871, 6.36, 14.501], [0.824, 5.01, 16.156], [7.958, 1.31, 20.003]]}, "run_times": ["melt and quench of 2 cells with the learned potential PET-MAD, 64 runs (170 atoms): 3,307 to 7,091 s each on 4 vCPUs (AMD EPYC, Intel Xeon).", "r²SCAN relaxation, 127 runs (170 atoms): 112 to 1,051 s each on 16 vCPUs (AMD EPYC, Intel Xeon).", "HSE06 single point, 4 runs (170 atoms): 429 to 949 s each on 16 vCPUs (AMD EPYC, Intel Xeon)."]}